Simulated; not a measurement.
{"formula": "PbPdO2", "space_group": "Imma", "property": "plasma frequency and Fermi velocity", "method": {"name": "r²SCAN", "program": "The DFT code and BoltzTraP2 26.3.1", "known_error": "In our tests on 28 metals, its plasma frequencies missed the measured ones by 13% in the median and were mostly too high, most of all in the magnets Fe and FeSn, at 1.7 and 2.6 times the measured."}, "caution": "Some of these results are doubtful; see the notes after them.", "values": {"plasma_frequency_eV": null, "rms_fermi_velocity_1e5_m_per_s": null, "resistivity_times_mean_free_path_1e-16_ohm_m2": null}, "structure": {"cell": {"a": 5.465, "b": 9.458, "c": 4.711}, "sites": [["Pb", "4e", 0, 0.25, 0.4778], ["Pd", "4a", 0, 0, 0], ["O", "8g", 0.25, 0.5998, 0.25]], "relaxed_in": "r²SCAN", "starting_structure": "a measured one from the Crystallography Open Database"}, "ground_state": {"method": "r²SCAN", "program": "dft", "energy_above_hull_meV_per_atom": 0, "magnetic_order": "none"}, "notes_on_the_results": {"notes": ["BoltzTraP2 interpolated the bands from 724 irreducible k-points. The sums over the Fermi surface are at 300 K, without spin–orbit coupling. The plasma frequency is Drude's, unscreened. All electrons are taken to have one mean free path λ, which isn't calculated. Correlations that make electrons heavier are left out. The figures below failed a check, so they are only a guide, and aren't given as values.", "The plasma frequency is 0.25 eV along c, 0.24 along a and 0.21 along b, with a root mean square of 0.23. The root-mean-square velocity is 1.69 × 10⁵ m/s. On their own k-mesh, these sums have 0.011 states per eV and atom at the Fermi level.", "The resistivity times λ is 1500 × 10⁻¹⁶ Ω m² along c, 1600 along a and 2100 along b, with a harmonic mean of 1700. A product of over 999 isn't given as a value, since it is only rough, and the k-mesh's noise can make it far too low.", "With under 0.02 states per eV and atom at the Fermi level the sums are unsure, since the k-meshes may miss or misjudge such small pockets of carriers. The valence and conduction bands overlap by next to nothing, if at all, so the number of carriers depends strongly on the temperature.", "The remaining notes are on the crystal's structure and ground state.", "The ground state's bands, in r²SCAN, touch or overlap only slightly, and that functional can close a real gap."]}, "run_times": {"this_property": ["r²SCAN single point with band energies (8 atoms, 432 k-points, bands at 110 k-points): 17 s on 4 vCPUs (AMD EPYC).", "r²SCAN single point with band energies, 4 runs (8 atoms, 432 k-points): from 8 s (bands at 298 k-points) to 19 s (bands at 724 k-points) on 16 vCPUs (AMD EPYC), summing to 44 s.", "BoltzTraP2, band interpolation and Boltzmann transport, 3 runs (8 atoms, 2 bands): from 3 s (110 irreducible k-points) to 5 s (724 irreducible k-points) on 4 vCPUs (AMD EPYC), summing to 11 s.", "Together these used 14 vCPU-minutes."]}}